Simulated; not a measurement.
{"formula": "BaPd(IO3)4", "space_group": "P1", "property": "relaxed structure and ground state", "method": {"name": "RPBE", "program": "dft", "in_general": "The crystal is relaxed with density functional theory in a plane-wave PAW code, using RPBE, a GGA functional, with spin. DFT starts from a learned potential's guess (PET-MAD or PET-OMat) where that lies near the starting structure, and from the starting structure too where the guess goes far. A few collinear magnetic orders are tried wherever a moment survives, and the relaxation keeps the starting symmetry unless such an order lowers it. All this is at 0 K, for perfectly ordered crystals, without zero-point energy, spin–orbit coupling, a Hubbard U or long-range dispersion forces."}, "values": {"volume_Å3_per_atom": 20.8, "density_g_per_cm3": 4.18, "formation_energy_eV_per_atom": -0.532, "band_gap_eV": 1.85, "least_direct_gap_eV": 1.87, "magnetic_order": "none"}, "structure": {"cell": {"a": 6.417, "b": 7.942, "c": 8.563, "alpha": 106.51, "beta": 95.35, "gamma": 113.08}, "sites": [["Ba", "1a", -0.0155, -0.0039, 0.0031], ["Pd", "1a", 0.2418, 1.0014, 0.4691], ["I", "1a", 0.3043, 0.7305, 0.7033], ["I", "1a", 0.2764, 0.6222, 0.1836], ["I", "1a", 0.5861, 0.3505, 0.8421], ["I", "1a", 0.6707, 0.2788, 0.326], ["O", "1a", 0.0204, 0.3848, 0.0863], ["O", "1a", 0.125, 0.8383, 0.6171], ["O", "1a", 0.1032, 0.7639, 0.2545], ["O", "1a", 0.191, 0.7432, 0.8927], ["O", "1a", 0.3204, 0.2463, 0.6687], ["O", "1a", 0.3466, 0.1645, 0.3191], ["O", "1a", 0.3946, 0.613, 0.3806], ["O", "1a", 0.4415, 0.2836, 0.0051], ["O", "1a", 0.592, 0.9399, 0.7789], ["O", "1a", 0.6335, 0.6048, 0.9008], ["O", "1a", 0.7141, 0.0609, 0.2329], ["O", "1a", 0.8048, 0.3563, 0.5464]], "relaxed_in": "RPBE", "starting_structure": "a measured one from the Crystallography Open Database", "before_relaxation": {"space_group": "P1", "cell": {"a": 5.753, "b": 7.33, "c": 8.119, "alpha": 105.49, "beta": 94.39, "gamma": 112.42}, "sites": [["Ba", "1a", 0, 0, 0], ["Pd", "1a", 0.2128, 0.9973, 0.4757], ["I", "1a", 0.2985, 0.6913, 0.6889], ["I", "1a", 0.3077, 0.6441, 0.1756], ["I", "1a", 0.6072, 0.3428, 0.8489], ["I", "1a", 0.6821, 0.307, 0.3455], ["O", "1a", 0.0314, 0.3975, 0.0949], ["O", "1a", 0.0744, 0.7745, 0.5884], ["O", "1a", 0.1074, 0.7906, 0.2329], ["O", "1a", 0.1694, 0.6942, 0.8845], ["O", "1a", 0.2884, 0.212, 0.7066], ["O", "1a", 0.3424, 0.2166, 0.3568], ["O", "1a", 0.4244, 0.6466, 0.3865], ["O", "1a", 0.4844, 0.3097, 0.0453], ["O", "1a", 0.5784, 0.938, 0.7711], ["O", "1a", 0.6264, 0.6029, 0.8772], ["O", "1a", 0.6944, 0.0628, 0.227], ["O", "1a", 0.8134, 0.3406, 0.5641]]}}, "measured": ["Measured at an unlisted temperature: a = 5.753 Å, b = 7.330 Å, c = 8.119 Å, α = 105.49°, β = 94.39° and γ = 112.42° (Sun et al., Inorganic Chemistry, 2010; COD 4316840). The relaxed volume is 25.3% larger. In the measured cell, the relaxed fractional coordinates put the farthest atom 0.43 Å from its measured place. One I atom's 3 nearest O in the measured crystal lie at a mean of 1.81 Å, and in the relaxed one the same atoms lie at a mean of 1.85 Å. Either the calculation or the measurement may be at fault, since published coordinates are often much less sure than the cell."], "notes_on_the_results": {"notes": ["Relaxed BaPd(IO₃)₄: space group P1, 18 atoms in the primitive cell, 20.80 Å³ per atom, 4.18 g/cm³", "Neighbours: Ba has 9 O (7 at 2.81 to 2.97 and 2 at 3.42 to 3.52 Å) [1 more O at 4.22 Å]. Pd has 4 O (2 at 2.03 and 2 at 2.05 Å) [PdO₄ square, angles 86 to 93°]. I1, I2, I3 and I4 have 3 O at 1.82 to 1.90 Å [IO₃ trigonal pyramid]. O1, O4, O8, O9, O10 and O11 have 1 I at 1.83 to 1.84 Å and 1 Ba at 2.81 to 2.92 Å. O2 and O3 have 1 I at 1.89 Å, 1 Pd at 2.03 to 2.05 Å (I–O–Pd 120 to 121°) and 1 Ba at 3.42 to 3.52 Å. O5 has 1 I at 1.88 Å and 1 Pd at 2.03 Å (I–O–Pd 121°). O6 has 1 I at 1.90 Å, 1 Pd at 2.05 Å (I–O–Pd 117°) and 1 Ba at 2.97 Å. O7 and O12 have 1 I at 1.82 Å.", "DFT ends in this structure from a learned potential's guess, which lay near the starting structure.", "Formation energy: −0.532 eV per atom, from bcc Ba (space group Im-3m), fcc Pd (space group Fm-3m, ferromagnetic in RPBE, unlike the real metal), solid I₂ (space group Cmce) and O₂ molecules.", "Magnetism: no moments survive from a start with parallel spins.", "Band gap (RPBE): 1.85 eV, indirect, from the zone-boundary point k = (0, 0, 0.5) to the zone-boundary point k = (0.5, 0, −0.5). The least direct gap is 1.87 eV, at the zone-boundary point k = (0.5, 0, −0.5). Here k is in the reciprocal axes of the conventional cell."]}, "run_times": {"this_calculation": ["RPBE single point (18 atoms, 36 k-points, spin-polarised): 46 s on 4 vCPUs (Intel Xeon).", "RPBE single point (18 atoms, 120 k-points): 15 s on 16 vCPUs (AMD EPYC).", "RPBE relaxation, 2 runs (18 atoms, 36 k-points): 14 s (9 steps) and 14 s (2 steps) on 16 vCPUs.", "RPBE single point with band energies, 2 runs (18 atoms, 36 k-points): 19 s (bands at 60 k-points) and 39 s (bands at 113 k-points) on 16 vCPUs (Intel Xeon).", "RPBE single point with band energies (18 atoms, 36 k-points, bands at 15 k-points): 27 s on 4 vCPUs (Intel Xeon).", "Together these used 32 vCPU-minutes."]}}